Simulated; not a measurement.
{"formula": "BaRh12B6", "space_group": "R-3m", "property": "Bader charges", "method": {"name": "r²SCAN, with Bader's analysis of the density", "program": "our DFT code", "known_error": "In our tests on over 100 crystals, our DFT code's and VASP's mean charges of an element differed by 0.01 e in the median, and by about 0.3 e at most, in perchlorates, where our DFT code's match a calculation with all the electrons."}, "notes": ["Sites are numbered by element in the order of the structure's list, and are given only where an element's atoms differ by 0.05 e or more.", "A Bader charge is not an oxidation state: in a salt it's usually smaller, and in an alloy it also counts how the atoms share the space.", "Our own script averages the atoms' charges, and gives any maximum of the density on a bond between two like atoms of a non-metal or metalloid to those atoms.", "Electrons between the atoms, as in an electride, count as an atom's unless the density has a maximum there."], "structure": {"cell": {"a": 10.219, "c": 8.08}, "sites": [["Ba", "3a", 0, 0, 0], ["Rh", "18g", 0.3658, 0, 0.5], ["Rh", "18h", 0.0898, 0.9102, 0.3669], ["B", "18h", 0.1437, 0.8563, 0.6249]], "relaxed_in": "r²SCAN", "starting_structure": "a calculated one from the Alexandria database"}, "values": {"mean_charges_e": {"Ba": 1.32, "Rh": -0.12, "B": 0.02}, "charges_of_unlike_sites_e": {"Rh1": -0.16, "Rh2": -0.08}, "mean_basin_volumes_Å3": {"Ba": 22.6, "Rh": 14.7, "B": 7.5}}, "ground_state": {"method": "r²SCAN", "program": "our DFT code", "energy_above_hull_meV_per_atom": 0, "magnetic_order": "none"}, "run_times": {"this_property": ["Our DFT code, r²SCAN single point with Bader charges (19 atoms, 448 k-points): 20 s on 16 vCPUs (AMD EPYC)."]}}